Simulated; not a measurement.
{"formula": "Rb2C2O4", "space_group": "Pbam", "property": "band gap under pressure", "method": {"name": "r²SCAN, from cells of slightly less and more volume with the shape and atoms relaxed, at 0 K", "program": "dft", "known_error": "In our tests of r²SCAN on nine mostly stiff crystals without moments, the gap's dE/d ln V was on average 1.0 eV from the measured one and its dE/dP 7 meV per GPa, though a soft crystal's error per GPa can be many times that."}, "notes": ["The remaining notes are on the crystal's structure and ground state.", "The gap in r²SCAN is typically 20 to 30% too narrow, by our tests."], "caution": "Some of these results are doubtful; see the notes after them.", "values": {"gap_slope_with_pressure_meV_per_GPa": -29.7, "gap_slope_with_log_volume_eV": 0.93, "least_direct_gap_slope_with_log_volume_eV": 0.93, "hydrostatic_bulk_modulus_GPa": 31.4}, "structure": {"cell": {"a": 6.307, "b": 11.304, "c": 3.601}, "sites": [["Rb", "4g", 0.0957, 0.1514, 0], ["C", "4h", 0.0682, 0.4411, 0.5], ["O", "4h", 0.0325, 0.6549, 0.5], ["O", "4h", 0.2338, 0.9524, 0.5]], "relaxed_in": "r²SCAN", "starting_structure": "a calculated one from the Materials Project"}, "ground_state": {"method": "r²SCAN", "program": "dft", "energy_above_hull_meV_per_atom": 29, "band_gap_eV": 3.41, "magnetic_order": "none"}, "notes_on_the_results": {"notes": ["With 2% less and more volume (steps of 0.02 in ln V), and the shape and atoms relaxed, the pressure changes by +0.67 and −0.59 GPa, which is a bulk modulus of 31.4 GPa. Each 1% of volume changes a by 0.22%, b by 0.28% and c by 0.50%.", "The r²SCAN gap changes by −19 meV when squeezed and by +18 meV when stretched, so dE/d ln V is 0.93 eV and dE/dP is −29.7 meV per GPa.", "The gap stays direct, so the least direct gap has nearly the same slope.", "A slope of under 1 eV in the volume is within the method's error, so even its sign is unsure."]}, "run_times": {"this_property": ["r²SCAN relaxation in a fixed cell, 6 runs (16 atoms, 150 k-points): from 9 s (2 steps) to 12 s (4 steps) on 16 vCPUs (AMD EPYC), summing to 62 s.", "r²SCAN single point with band energies, 3 runs (16 atoms, bands at 38 k-points): from 14 s to 15 s (both of those: 36 k-points) on 4 vCPUs (AMD EPYC), summing to 44 s.", "Together these used 19 vCPU-minutes."]}}